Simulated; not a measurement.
{"formula": "AgCuS", "space_group": "Pnma", "property": "point defect", "of": {"defect": "P on S's site"}, "method": {"name": "r²SCAN supercell at one k-point, searched from several starting structures in PBEsol, corrected for its size, and set against HSE06's band edges", "program": "VASP 6.6.1, with our DFT code for the band edges and the permittivity, and pydefect 0.10.1 for the correction", "known_error": "Twenty-four acceptors' levels were 0.26 eV from measured ones on average, and mostly too deep; formation energies were 0.5 eV off for Schottky and Frenkel pairs, nearly all in halides, and a like calculation of neutral oxygen vacancies was 0.8 eV off."}, "notes": ["Charges from +1 to −1 were calculated, in a supercell of 48 atoms whose images lie 10.3 Å apart. There, at one mean-value k-point, away from Γ, VASP relaxed eight defect structures with PBEsol, and then, with r²SCAN, the best at each charge that the defect held. A relaxation stops, often at its first step in the second functional, once it is predicted to gain under 4 meV more in the first or 8 meV in the second, and that gain is counted. One that runs out of steps may have up to 50 meV left. The size correction (after Kumagai and Oba) uses a static permittivity of 12 to 22 by axis.", "Aligned by the mean electrostatic potential, HSE06's valence-band top lies 0.68 eV below r²SCAN's, and its conduction-band bottom 0.12 eV below r²SCAN's, whose gap is 0.66 eV with the supercell's settings. Unless it is said below, a deep level stays put while those edges move, so its depth changes by that edge's shift.", "Only the nearest neighbours are listed, so longer bonds may be left out.", "The remaining notes are on the crystal's structure and ground state.", "A measured crystal that otherwise matches it is reported with a distortion to a lower symmetry, which the calculated one lacks.", "r²SCAN puts Cu's and Ag's filled d levels too high, so such a compound's gap is typically 0.6 to 1.1 eV too narrow, and can close."], "caution": "Some of these results are doubtful; see the notes after them.", "structure": {"cell": {"a": 8.156, "b": 3.98, "c": 6.577}, "sites": [["Ag", "4c", 0.0127, 0.25, 0.1787], ["Cu", "4c", 0.24, 0.25, 0.8015], ["S", "4c", 0.2268, 0.25, 0.4519]], "relaxed_in": "r²SCAN", "starting_structure": "a measured one from the Crystallography Open Database"}, "values": {"host_band_gap_eV": 1.22, "stable_charges": [0, -1], "transition_levels": [{"charges": "0/-1", "above_valence_band_eV": 0.03, "below_conduction_band_eV": 1.19, "kind": "shallow acceptor"}], "formation_energy_with_fermi_level_at_valence_band_top_eV": {"0": 1.73, "-1": 1.77}, "formation_energy_with_fermi_level_in_mid_gap_eV": 1.16, "growth_for_these_energies": {"favours_the_defect": "most", "chemical_potentials_from_elements_at_0_K_eV": {"P": -0.8, "S": -0.42}, "in_equilibrium_with": ["the phases into which the crystal would decompose, in its place", "solid Cu₃S₂ (structure by analogy)", "solid CuS from our own calculations", "solid Cu₃PS₄ from the Materials Project"]}}, "ground_state": {"method": "r²SCAN", "program": "our DFT code", "energy_above_hull_meV_per_atom": 17, "magnetic_order": "none"}, "notes_on_the_results": {"notes": ["The level (0/−1) is shallow: no deeper state of its hole was found by a search that began in PBEsol, and a hydrogen-like model with a calculated band mass of 0.58 free-electron masses binds it by roughly 0.033 eV.", "At a charge of −1, it has 3 Cu at 2.24 Å and 4 Ag at 2.45 to 2.85 Å, where S had 3 Cu at 2.24 to 2.30 Å and 2 Ag at 2.50 Å.", "These energies put the crystal 17 meV per atom above its competing phases of other formulas, which is within the functional's error, so it is taken as level with them, which narrows the chemical potentials' range or fixes them.", "With the Fermi level at the valence-band top, the formation energy is 2.19 eV at a charge of +1. By these runs that charge is never stable, and in a larger cell the defect may not keep it.", "The remaining notes are on the crystal's structure and ground state.", "The crystal's relaxation began in space group Pmc2_1 with 12 atoms in the primitive cell, and ended within 0.03 Å of the higher symmetry of space group Pnma."]}, "run_times": {"this_property": ["Our DFT code, r²SCAN single point (12 atoms, 54 k-points): 10 s on 4 vCPUs (AMD EPYC).", "Our DFT code, HSE06 single point with band energies (12 atoms, 72 k-points, bands at 2 k-points): 2.3 min on 16 vCPUs (AMD EPYC).", "Our DFT code, r²SCAN single point with band energies (12 atoms, 108 k-points, bands at 4 k-points): 13 s on 4 vCPUs (AMD EPYC).", "Our DFT code, r²SCAN DFPT Γ-point phonons, permittivity and Born charges with their ground state (12 atoms, 200 k-points, further k-points of its own for the field's response): 2.1 min on 16 vCPUs (AMD EPYC).", "pydefect, finite-size charge corrections, 8 runs: 3 to 4 s each on 4 vCPUs (AMD EPYC), summing to 28 s.", "Its runs, timed or not, include those on the perfect crystal, and any on an element, but not those behind its hull of competing phases."]}}